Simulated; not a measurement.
{"formula": "Y3Pt2Si2", "space_group": "Cmcm", "property": "surface energy and work function", "of": {"face": "(0 0 1)", "terminations": ["YPt, with Y at 2.00 Å beneath it as cut", "Y, with Si at 0.18 Å beneath it as cut"]}, "method": {"name": "r²SCAN on a slab", "program": "dft", "known_error": "In our r²SCAN tests, work functions were 0.2 eV too low on average and up to 0.7 (37 faces of 16 crystals), and five elements' mean surface energies within 21% of measurement; compounds' are untested."}, "notes": ["The surface stress is rough: in our test on one face of a metal, it went from 0.8 to 1.9 N/m with the mesh and the thickness.", "The cut breaks 14.3 Y–Pt (2.95 to 3.41 Å), 14.3 Y–Y (3.58 to 3.66 Å), 9.5 Y–Si (3.07 Å) and 4.8 Pt–Si (2.61 Å) bonds per nm², for the two new faces together.", "The slab's two sides differ, so its energy and stress are their means, and any pair of numbers is in the order of the terminations.", "The slab is bare and stoichiometric. A learned potential (PET-OMat) chose its cut and starting positions, from which r²SCAN relaxed it, with its middle held. A reconstruction may have been missed, and no other thickness was tried.", "The values leave out spin–orbit coupling."], "structure": {"cell": {"a": 4.003, "b": 10.499, "c": 13.633}, "sites": [["Y", "4c", 0, 0.0052, 0.25], ["Y", "8f", 0, 0.2865, 0.603], ["Pt", "4a", 0, 0, 0], ["Pt", "4c", 0, 0.2933, 0.25], ["Si", "8f", 0, 0.4293, 0.09]], "relaxed_in": "r²SCAN", "starting_structure": "a guess, made by putting other elements into another crystal's structure, and relaxing or resizing it with learned potentials", "slab": {"atoms": 14, "thickness_A": 13.6, "surface_cell": {"a": 4.0, "b": 5.62, "gamma": 69.1}}}, "values": {"mean_surface_energy_J_per_m2": 1.39, "work_function_eV": [3.59, 3.1], "mean_tensile_surface_stress_averaged_over_directions_N_per_m": 1.9, "outer_atoms_move_out_from_slab_middle_A": [{"Y": -0.05, "Pt": -0.18}, {"Y": -0.04}]}, "ground_state": {"method": "r²SCAN", "program": "dft", "energy_above_hull_meV_per_atom": 7, "magnetic_order": "none"}, "run_times": {"this_property": ["The learned potential PET-OMat, first guess at the structure, which DFT may not use (14 atoms): 9 s on 4 vCPUs (AMD EPYC).", "The learned potential PET-OMat, screening and relaxations of candidate slabs, 3 runs (at most 112 atoms): from 61 s (1 face) to 12 min (14 faces) on 16 vCPUs (AMD EPYC), summing to 15 min.", "r²SCAN relaxation in a fixed cell, 4 runs (cell with vacuum): from 40 s (14 atoms, 81 k-points, 6 steps) to 4.6 min (42 atoms, 27 k-points, 7 steps) on 16 vCPUs (Intel Xeon), summing to 11 min.", "r²SCAN single point, 8 runs: from 28 s (14 atoms, 196 k-points, cell with vacuum) to 4.2 min (42 atoms, 56 k-points, cell with vacuum) on 16 vCPUs, summing to 14 min.", "Together these used 11 vCPU-hours.", "These runs were for 4 cuts of its faces together."]}}